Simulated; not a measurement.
{"formula": "Sr2BiZnO5", "space_group": "Cmc2_1", "property": "Bader charges", "method": {"name": "r²SCAN, with Bader's analysis of the density", "program": "our DFT code", "known_error": "In our tests on over 100 crystals, our DFT code's and VASP's mean charges of an element differed by 0.01 e in the median, and by about 0.3 e at most, in perchlorates, where our DFT code's match a calculation with all the electrons."}, "notes": ["Sites are numbered by element in the order of the structure's list, and are given only where an element's atoms differ by 0.05 e or more.", "A Bader charge is not an oxidation state: in a salt it's usually smaller, and in an alloy it also counts how the atoms share the space.", "Our own script averages the atoms' charges, and gives any maximum of the density on a bond between two like atoms of a non-metal or metalloid to those atoms.", "Electrons between the atoms, as in an electride, count as an atom's unless the density has a maximum there.", "The values leave out spin–orbit coupling."], "caution": "The crystal's structure or ground state is in some doubt; see the notes after the results.", "values": {"mean_charges_e": {"Sr": 1.59, "Bi": 2.1, "Zn": 1.24, "O": -1.3}, "charges_of_unlike_sites_e": {"O1": -1.26, "O2": -1.26, "O3": -1.24, "O4": -1.35, "O5": -1.41}, "mean_basin_volumes_Å3": {"Sr": 16.2, "Bi": 15.5, "Zn": 10.5, "O": 14.3}}, "structure": {"cell": {"a": 3.466, "b": 14.357, "c": 10.447}, "sites": [["Sr", "4a", 0, 0.107, 0], ["Sr", "4a", 0, 0.122, 0.4001], ["Bi", "4a", 0, 0.2146, 0.6893], ["Zn", "4a", 0, 0.4851, 0.2254], ["O", "4a", 0, 0.057, 0.6553], ["O", "4a", 0, 0.2839, 0.0488], ["O", "4a", 0, 0.2952, 0.3259], ["O", "4a", 0, 0.3696, 0.6905], ["O", "4a", 0, 0.4991, 0.4091]], "relaxed_in": "r²SCAN", "starting_structure": "a calculated one from the Alexandria database"}, "ground_state": {"method": "r²SCAN", "program": "our DFT code", "energy_above_hull_meV_per_atom": 78, "magnetic_order": "none"}, "notes_on_the_results": {"notes": ["The remaining notes are on the crystal's structure and ground state.", "By the formula's charges, its Bi has a partly filled s shell, so in the real crystal those ions may split into two valences and open a gap. In our tests BaBiO₃, SrBiO₃ and BiO₂ were metals with one Bi site, but had gaps in lower forms with two."]}, "run_times": {"this_property": ["Our DFT code, r²SCAN single point with Bader charges (18 atoms, 432 k-points): 79 s on 16 vCPUs (Intel Xeon)."]}}